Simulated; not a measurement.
{"formula": "Zr2Ru3Sb2", "space_group": "R3m", "property": "surface energy and band edges", "of": {"face": "(0 1 -1 5)", "terminations": ["Zr, with Ru at 0.27 Å and Sb at 0.75 Å beneath it as cut", "Sb, with Ru at 0.27 Å beneath it as cut"]}, "method": {"name": "r²SCAN on a slab, with HSE06 for the band edges that are marked so", "program": "dft", "known_error": "In our tests on ten faces, ionisation energies were on average 0.4 eV off in HSE06 and 0.8 in r²SCAN, and up to 1.1 and 1.7 too low (MgO), and seven faces' affinities 0.3 and 0.4 eV off on average, and up to 0.9 and 1.2; the surface energy is untested."}, "notes": ["The band edges given are the crystal's own.", "The surface stress is rough: in our test on one face of a metal, it went from 0.8 to 1.9 N/m with the mesh and the thickness.", "The slab's two sides differ, so its energy and stress are their means, and any pair of numbers is in the order of the terminations.", "The slab is bare and stoichiometric. A learned potential (PET-OMat) chose its cut and starting positions, from which r²SCAN relaxed it, with its middle held. A reconstruction may have been missed.", "The values leave out spin–orbit coupling."], "caution": "Some of these results are doubtful; see the notes after them.", "values": {"mean_surface_energy_J_per_m2": 1.86, "ionisation_energy_eV": [3.31, 4.08], "electron_affinity_eV": [2.54, 3.31], "ionisation_energy_hse06_eV": [3.35, 4.07], "electron_affinity_hse06_eV": [2.16, 2.88], "work_function_eV": [3.4, 4.17], "mean_tensile_surface_stress_averaged_over_directions_N_per_m": 1.8, "outer_atoms_move_out_from_slab_middle_A": [{"Zr": -0.2}, {"Sb": -0.16}]}, "structure": {"cell": {"a": 4.504, "c": 21.958}, "sites": [["Zr", "3a", 0, 0, 0], ["Zr", "3a", 0, 0, 0.4922], ["Ru", "3a", 0, 0, 0.1245], ["Ru", "3a", 0, 0, 0.6185], ["Ru", "3a", 0, 0, 0.8729], ["Sb", "3a", 0, 0, 0.2511], ["Sb", "3a", 0, 0, 0.7433]], "relaxed_in": "r²SCAN", "starting_structure": "a calculated one from the Open Quantum Materials Database", "slab": {"atoms": 42, "thickness_A": 17.5, "surface_cell": {"a": 4.5, "b": 10.04, "gamma": 77.0}}}, "ground_state": {"method": "r²SCAN", "program": "dft", "energy_above_hull_meV_per_atom": 0, "magnetic_order": "none"}, "notes_on_the_results": {"notes": ["The slab has no gap, because its faces have states of their own or charge passes between them. Moments or a larger reconstruction could open a gap and lower the energy.", "The band edges in HSE06 rest on its gap for the crystal, of 1.20 eV. In our tests on eight semiconductors of Ru or Ir, HSE06's gaps were 0.3 eV wider than measured on average, and r²SCAN's were the nearer in six.", "HSE06 was run on a mesh that is coarse for a slab with no gap, so its band edges are less sure.", "The cut breaks 15.9 Zr–Sb (3.10 to 3.30 Å), 11.3 Ru–Sb (2.71 to 2.85 Å) and 11.3 Zr–Ru (2.71 to 2.81 Å) bonds per nm², besides 9.1 Ru–Ru (3.12 to 3.16 Å) contacts, for the two new faces together.", "Another cut of this face gives 2.0 J/m², as the mean of its two sides.", "The remaining notes are on the crystal's structure and ground state.", "Without spin–orbit coupling, a narrow gap in r²SCAN of a compound of Sb, Te, Hg or Tl can be too wide as well as too narrow."]}, "run_times": {"this_property": ["The learned potential PET-OMat, first guess at the structure, which DFT may not use (7 atoms): 8 s on 4 vCPUs (AMD EPYC).", "The learned potential PET-OMat, screening and relaxations of candidate slabs, 4 runs (at most 128 atoms): from 47 s (1 face) to 2.2 min (14 faces) on 16 vCPUs, summing to 4.8 min.", "r²SCAN single point, 13 runs: from 16 s (7 atoms, 245 k-points) to 3.2 min (7 atoms, 1,428 k-points) on 4 vCPUs, summing to 15 min.", "r²SCAN single point, 31 runs: from 14 s (28 atoms, 10 k-points, cell with vacuum) to 6.1 min (84 atoms, 42 k-points, cell with vacuum) on 16 vCPUs (AMD EPYC), summing to 63 min.", "r²SCAN relaxation in a fixed cell, 18 runs (cell with vacuum): from 27 s (28 atoms, 15 k-points, 6 steps) to 5.2 min (84 atoms, 20 k-points, 5 steps) on 16 vCPUs (AMD EPYC), summing to 33 min.", "HSE06 single point with band energies (7 atoms, 108 k-points, bands at 4 k-points): 34 s on 16 vCPUs (AMD EPYC).", "r²SCAN single point with band energies, 2 runs (7 atoms, bands at 1 k-point): 6 s (108 k-points) and 8 s (196 k-points) on 4 vCPUs.", "HSE06 single point, 6 runs (cell with vacuum): from 2.0 min (28 atoms, 10 k-points) to 8.1 min (56 atoms, 9 k-points) on 16 vCPUs (AMD EPYC), summing to 24 min.", "Together these used 34 vCPU-hours.", "These runs were for 7 cuts of its faces together."]}}